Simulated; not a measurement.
{"material": "amorphous Al₆₆Ta₂₀Hf₁₄ oxide", "family": "amorphous high-κ oxides", "design": {"base": "Al", "second": "Hf", "second_percent": 14, "third": "Ta", "third_percent": 20, "fourth": null, "fourth_percent": 0, "nitrogen": 0}, "nominal_atomic_percent": {"Al": 23.83, "Hf": 5.05, "O": 63.9, "Ta": 7.22}, "method": "One cell of this glass, which learned potentials quenched from the melt and DFT then relaxed. One cell's values scatter about the glass's. Springs kept the hot anions from pairing. So fast a quench leaves more disorder than a real glass has, and the composition may really crystallise or unmix. VASP then calculated the cells in r²SCAN+rVV10 at one k-point, without spin. A cell counts as relaxed if no force is over 0.15 eV/Å. A learned potential proposes how the ions follow a strain or a field, and directions in which it slides are pinned. That can leave one cell's modulus a fifth too high. The moduli are Voigt's averages, an upper bound. Neighbours are counted within 1.32 times the cation's usual distance to its three nearest anions, and their means are over the cations. The mean bond length averages each kind of bond's median. The formation energy is from the elements' crystals and molecules, whose runs had their own cutoff and k-meshes, with no correction. The electrons' responses are plain r²SCAN's. The spectrum is of independent electrons on a finer mesh, with the empty bands raised by HSE06's shift. Tauc's line is fitted where α is 30,000 to 200,000 per cm, and no gap is given where it ends well below the cells' lowest transitions. The index is at 633 nm, from ε∞ in a finite field, with that spectrum's dispersion.", "check_against_measurements": {"summary": "Against measurements on dense films and bulk glasses of oxides and oxynitrides, this method's mean error, and its root-mean-square error in a change, were: density 1% low and 5% (45 cases); Young's modulus 18% low and 21% (29 cases); index 1% high and 3% (34 cases); dielectric constant κ 3% low and 37% (76 cases); Tauc gap 13% low and 23% (31 cases, and 1 with no value). Over amorphous materials of all sorts, they were 1% high and 2% for 50 bond lengths, and 1% high and 13% for 53 coordination numbers. No formation energy or thermal conductivity was compared.", "properties": {"density": {"bar": "met", "least_change_taken_as_resolved": "12%"}, "Young's modulus": {"bar": "missed, with an error in a change of 21% (23% among films), against a bar of 11% and 64% for predicting no change", "least_change_taken_as_resolved": "26%"}, "refractive index": {"bar": "missed, with an error in a change of 4.1% among films, against a bar of 3.5% and 19% for predicting no change", "least_change_taken_as_resolved": "7%"}, "dielectric constant κ": {"bar": "missed, with an error in a change of 37% (45% among films), against a bar of 15% and 90% for predicting no change", "least_change_taken_as_resolved": "57%"}, "Tauc gap": {"bar": "missed, with an error in a change of 23%, against a bar of 9% and 39% for predicting no change", "least_change_taken_as_resolved": "26%"}, "mean bond length": {"bar": "missed, with an error in a change of 2.7% among films, against a bar of 2% and 22% for predicting no change", "least_change_taken_as_resolved": "4%"}, "mean coordination number": {"bar": "missed, with an error in a change of 13% (15% among films), against a bar of 10% and 69% for predicting no change", "least_change_taken_as_resolved": "17%"}}}, "atoms_in_the_cell": {"Al": 23, "Hf": 5, "O": 62, "Ta": 7}, "density_g_per_cm3": 5.577, "youngs_modulus_gpa": 145.783, "mean_coordination": 5.257, "mean_bond_length_angstrom": 1.901, "formation_energy_ev_per_atom": -3.272, "static_dielectric_constant": 11.919, "refractive_index": 1.848, "tauc_gap_ev": 5.213, "bulk_modulus_gpa": 123.774, "shear_modulus_gpa": 55.911, "electronic_dielectric_constant": 3.332, "hse06_gap_between_levels_at_gamma_ev": 4.939, "failures": [], "structure_from_the_learned_potential": {"cubic_cell_side_angstrom": 10.409, "positions_angstrom": {"Al": [[5.215, 3.85, 7.52], [3.502, 4.1, 2.529], [8.236, 2.685, 0.584], [9.902, 6.235, 4.652], [4.516, 1.144, 2.694], [7.048, 4.907, 5.09], [9.147, 0.901, 2.371], [6.473, 8.98, 7.838], [1.166, 7.44, 9.73], [9.991, 5.737, 1.613], [8.434, 8.206, 2.429], [2.449, 2.158, 6.983], [8.245, 1.786, 4.986], [10.179, 9.449, 4.375], [6.768, 0.114, 0.948], [9.695, 9.771, 7.888], [0.707, 1.588, 10.032], [1.017, 8.156, 6.797], [4.952, 3.068, 0.364], [7.302, 5.549, 0.935], [6.651, 3.374, 2.823], [9.995, 4.422, 9.735], [0.851, 5.224, 7.03]], "Hf": [[6.43, 9.717, 4.354], [3.594, 0.24, 9.653], [2.765, 4.49, 9.325], [3.744, 7.14, 7.855], [3.241, 9.595, 4.893]], "O": [[3.622, 6.292, 9.926], [7.742, 7.709, 7.464], [8.429, 5.846, 5.568], [5.599, 5.939, 5.057], [8.971, 4.414, 0.91], [0.193, 4.44, 5.569], [7.194, 3.223, 4.558], [9.803, 1.743, 0.899], [1.823, 0.39, 0.53], [2.094, 3.361, 3.131], [6.506, 3.803, 0.864], [3.451, 8.446, 1.561], [0.167, 10.331, 2.789], [8.938, 2.067, 6.589], [7.447, 5.765, 9.508], [4.878, 2.929, 2.843], [0.554, 6.719, 5.999], [8.518, 0.008, 4.19], [5.443, 7.762, 8.697], [1.009, 3.385, 9.911], [0.9, 8.247, 0.891], [0.299, 8.417, 8.453], [9.598, 2.204, 3.78], [7.659, 2.026, 2.197], [3.017, 0.279, 2.966], [5.63, 9.4, 0.175], [1.794, 6.338, 8.29], [1.574, 8.898, 4.031], [4.75, 0.643, 4.588], [5.625, 9.241, 6.258], [6.866, 5.177, 3.0], [3.47, 3.949, 0.81], [2.749, 8.232, 6.462], [4.192, 2.709, 6.538], [9.57, 7.871, 3.791], [0.011, 5.294, 3.223], [8.719, 3.187, 9.24], [4.61, 8.36, 4.056], [8.285, 9.77, 1.578], [10.37, 9.494, 6.198], [4.133, 5.288, 7.503], [4.531, 1.373, 0.746], [6.366, 2.301, 7.663], [3.214, 0.435, 6.512], [2.381, 1.479, 8.707], [6.709, 4.703, 6.966], [7.927, 10.1, 8.023], [4.547, 3.435, 9.112], [5.834, 6.702, 1.265], [8.59, 6.807, 1.421], [1.446, 2.027, 5.516], [6.861, 0.879, 5.672], [3.847, 5.731, 2.955], [10.044, 0.851, 8.753], [0.521, 5.869, 0.083], [6.973, 7.996, 3.389], [5.158, 0.109, 8.318], [9.782, 5.272, 8.107], [5.953, 0.13, 2.552], [7.292, 1.324, 10.148], [3.019, 8.67, 9.363], [1.902, 3.845, 7.509]], "Ta": [[7.974, 5.919, 7.751], [5.373, 6.701, 3.411], [0.69, 3.187, 4.316], [1.737, 9.513, 2.002], [5.162, 1.002, 6.586], [8.113, 1.706, 8.226], [4.622, 7.791, 0.268]]}}, "structure_relaxed_by_dft": {"cubic_cell_side_angstrom": 10.394, "positions_angstrom": {"Al": [[5.208, 3.844, 7.49], [3.496, 4.092, 2.523], [8.224, 2.696, 0.589], [9.904, 6.227, 4.638], [4.505, 1.152, 2.71], [7.045, 4.911, 5.068], [9.131, 0.9, 2.366], [6.446, 8.977, 7.834], [1.2, 7.454, 9.717], [10.002, 5.752, 1.596], [8.432, 8.205, 2.42], [2.436, 2.149, 6.971], [8.225, 1.778, 4.985], [10.154, 9.44, 4.378], [6.747, 0.121, 0.947], [9.675, 9.748, 7.885], [0.71, 1.58, 10.031], [1.015, 8.14, 6.799], [4.961, 3.062, 0.351], [7.303, 5.544, 0.937], [6.643, 3.373, 2.826], [9.988, 4.427, 9.713], [0.86, 5.216, 7.012]], "Hf": [[6.406, 9.697, 4.343], [3.574, 0.229, 9.671], [2.764, 4.471, 9.31], [3.744, 7.119, 7.813], [3.227, 9.591, 4.896]], "O": [[3.649, 6.256, 9.879], [7.714, 7.706, 7.446], [8.431, 5.843, 5.557], [5.607, 5.955, 5.054], [8.972, 4.421, 0.907], [0.206, 4.425, 5.558], [7.182, 3.219, 4.559], [9.782, 1.742, 0.895], [1.804, 0.376, 0.536], [2.102, 3.33, 3.126], [6.508, 3.806, 0.868], [3.441, 8.404, 1.563], [0.166, 10.324, 2.803], [8.925, 2.062, 6.582], [7.452, 5.759, 9.495], [4.874, 2.933, 2.846], [0.571, 6.709, 5.981], [8.5, 10.388, 4.183], [5.427, 7.758, 8.692], [1.004, 3.373, 9.898], [0.874, 8.22, 0.907], [0.29, 8.399, 8.448], [9.568, 2.19, 3.775], [7.649, 2.03, 2.197], [3.015, 0.262, 2.957], [5.608, 9.392, 0.182], [1.807, 6.34, 8.26], [1.567, 8.864, 4.022], [4.725, 0.647, 4.585], [5.591, 9.23, 6.257], [6.868, 5.175, 3.01], [3.475, 3.938, 0.804], [2.737, 8.236, 6.451], [4.176, 2.71, 6.522], [9.556, 7.857, 3.788], [0.02, 5.286, 3.21], [8.704, 3.2, 9.226], [4.601, 8.363, 4.055], [8.268, 9.765, 1.569], [10.352, 9.478, 6.196], [4.132, 5.276, 7.45], [4.52, 1.375, 0.753], [6.352, 2.293, 7.637], [3.196, 0.446, 6.516], [2.395, 1.488, 8.711], [6.707, 4.689, 6.949], [7.909, 10.086, 8.024], [4.564, 3.444, 9.092], [5.829, 6.673, 1.266], [8.583, 6.804, 1.415], [1.428, 2.013, 5.505], [6.842, 0.865, 5.656], [3.835, 5.722, 2.956], [10.03, 0.844, 8.748], [0.551, 5.863, 0.069], [6.965, 7.988, 3.365], [5.13, 0.104, 8.322], [9.785, 5.266, 8.09], [5.943, 0.144, 2.552], [7.263, 1.341, 10.134], [2.976, 8.627, 9.364], [1.908, 3.838, 7.496]], "Ta": [[7.97, 5.912, 7.725], [5.364, 6.703, 3.398], [0.68, 3.178, 4.291], [1.73, 9.473, 2.023], [5.148, 1.003, 6.59], [8.109, 1.706, 8.224], [4.619, 7.76, 0.257]]}}, "run_times": ["melt and quench on the learned potential PET-MAD-S 1.6 (with VASP's single points, to correct its pressure), 6 runs (97 to 102 atoms): 5,103 to 6,794 s each on 4 vCPUs (AMD EPYC).", "r²SCAN+rVV10 relaxation in VASP, 6 runs (97 to 102 atoms): 231 to 452 s each on 16 vCPUs (AMD EPYC, Intel Xeon).", "r²SCAN response to a field in VASP, 4 runs (97 atoms): 616 to 2,005 s each on 16 vCPUs (AMD EPYC, Intel Xeon).", "r²SCAN+rVV10 force constants in VASP, 4 runs (97 atoms): 525 to 729 s each on 16 vCPUs (AMD EPYC, Intel Xeon).", "r²SCAN+rVV10 elastic constants in VASP, 6 runs (97 to 102 atoms): 781 to 1,118 s each on 16 vCPUs (AMD EPYC, Intel Xeon).", "HSE06 levels in VASP, 4 runs (97 atoms): 99 to 174 s each on 16 vCPUs (AMD EPYC, Intel Xeon).", "r²SCAN optical spectrum in VASP, 4 runs (97 atoms): 490 to 691 s each on 16 vCPUs (AMD EPYC)."]}